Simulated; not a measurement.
{"formula": "HfZrO4", "space_group": "P4/nbm", "property": "electric field gradients and quadrupole couplings", "method": {"name": "r²SCAN", "program": "dft", "known_error": "In our tests on 74 crystals, 83 quadrupole couplings of various elements lay typically 10% from the measured ones, and within 25% four times in five, though small ones can be far off."}, "notes": ["The gradients are for atoms at rest. Vzz is the tensor's principal value of largest size. A coupling is the size of eQVzz/h, for the isotope's tabulated quadrupole moment Q (Stone, IAEA, INDC(NDS)-0833, 2021).", "Spin–orbit coupling is left out, which can move the gradients at and beside Hf. In our tests it moved some heavy elements' by next to nothing, and Bi's in Bi₂Se₃ by over half.", "The remaining notes are on the crystal's structure and ground state.", "The gap in r²SCAN is typically 20 to 30% too narrow, by our tests."], "caution": "The crystal's structure or ground state is in some doubt; see the notes after the results.", "structure": {"origin_choice": 2, "cell": {"a": 5.111, "c": 5.081}, "sites": [["Hf", "2a", 0.25, 0.25, 0], ["Zr", "2d", 0.75, 0.25, 0.5], ["O", "8m", 0.0308, 0.9692, 0.243]], "relaxed_in": "r²SCAN", "starting_structure": "a calculated one from the Alexandria database"}, "values": {"sites": {"Hf": {"Vzz_1e21_V_per_m2": 6.07, "asymmetry": 0.0, "isotope": "177Hf", "quadrupole_coupling_size_MHz": 495, "highest_NQR_line_MHz": 106}, "Zr": {"Vzz_1e21_V_per_m2": -7.07, "asymmetry": 0.0, "isotope": "91Zr", "quadrupole_coupling_size_MHz": 30.1, "highest_NQR_line_MHz": 9.03}, "O": {"Vzz_1e21_V_per_m2": -1.42, "asymmetry": 0.45, "Vzz_axis": "at 17° to its shortest bond (to Zr)", "isotope": "17O", "quadrupole_coupling_size_MHz": 0.877, "highest_NQR_line_MHz": 0.254}}}, "ground_state": {"method": "r²SCAN", "program": "dft", "energy_above_hull_meV_per_atom": 49, "magnetic_order": "none"}, "notes_on_the_results": {"notes": ["By Löwdin's projections, O's p orbital along the axis of Vzz holds 1.67 electrons, and the two across it 1.67 each on average. These counts move charge from anions to cations, so they compare only between sites with like neighbours, and to about 0.03 electron. In our tests an imbalance of under 0.2 electron followed the gradient poorly.", "The remaining notes are on the crystal's structure and ground state.", "Another structure of this formula, one from the Materials Project in space group I4_1md, lies 11 meV per atom below the crystal."]}, "run_times": {"this_property": ["r²SCAN single point with electric field gradients (12 atoms, 250 k-points): 11 s on 4 vCPUs (AMD EPYC).", "r²SCAN single point (12 atoms, 250 k-points): 14 s on 4 vCPUs (AMD EPYC).", "Together these used 1.7 vCPU-minutes."]}}